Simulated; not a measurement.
{"material": "amorphous Fe₆₀Co₂₄B₁₆", "nominal_atomic_percent": {"B": 16.0, "Co": 24.0, "Fe": 60.0}, "how_its_cells_were_made": "The learned potential PET-OMat-S 1.0 cooled 4 melts of about 100 atoms (starting temperature 2400 to 2800 K) at 67 to 76 K/ps, with its pressure corrected to DFT's, to 45% of their starting temperature, and then to 300 K in a few ps. VASP, in r²SCAN at one k-point, with collinear spin from a ferromagnetic start, then relaxed each glass's atoms and volume at 0 K. So fast a quench leaves more disorder than a real glass has, and the composition may really crystallise or unmix.", "cell": "Number 4 of 4. One cell's values scatter about the glass's.", "atoms_in_the_cell": {"B": 16, "Co": 24, "Fe": 60}, "structure": {"method": "A learned potential's quench, relaxed in r²SCAN by VASP.", "cubic_cell_side_angstrom": 10.207, "positions_angstrom": {"B": [[9.85, 0.39, 6.34], [7.01, 2.27, 8.6], [0.96, 5.65, 8.92], [5.3, 6.83, 4.39], [7.06, 6.0, 9.69], [1.23, 10.15, 10.09], [2.22, 2.4, 6.54], [4.65, 0.9, 3.61], [3.67, 7.62, 8.36], [0.03, 7.39, 6.74], [7.52, 6.67, 2.17], [2.65, 8.57, 5.28], [2.03, 7.65, 1.73], [10.15, 2.87, 9.46], [7.16, 3.84, 5.1], [9.7, 9.73, 2.71]], "Co": [[10.12, 7.29, 8.75], [2.05, 7.99, 7.3], [9.08, 6.93, 5.04], [1.63, 4.23, 5.28], [8.7, 1.26, 2.6], [4.68, 9.05, 9.53], [9.23, 7.62, 2.79], [3.44, 2.1, 8.16], [1.22, 4.31, 0.25], [3.35, 7.61, 3.39], [7.04, 5.55, 3.93], [0.8, 1.54, 8.11], [2.74, 10.15, 8.73], [0.57, 8.9, 5.63], [5.42, 6.63, 8.12], [6.66, 10.15, 6.1], [6.73, 0.39, 10.07], [0.27, 0.67, 4.36], [8.68, 8.8, 6.89], [6.86, 8.04, 3.52], [8.04, 2.65, 0.04], [0.11, 2.92, 3.61], [1.53, 6.73, 5.32], [8.62, 6.94, 0.5]], "Fe": [[1.63, 3.79, 8.12], [8.49, 9.01, 9.5], [2.06, 0.32, 6.32], [5.43, 2.87, 4.23], [6.54, 8.91, 8.13], [0.35, 9.51, 8.19], [6.67, 0.56, 3.86], [6.73, 7.54, 5.91], [7.79, 5.22, 6.55], [2.92, 5.89, 9.35], [8.27, 1.92, 5.19], [4.45, 1.1, 5.7], [6.18, 1.73, 1.88], [1.13, 5.86, 3.27], [9.27, 4.52, 4.82], [5.48, 0.91, 8.08], [6.44, 7.76, 0.42], [7.71, 3.31, 3.09], [9.54, 0.85, 0.08], [4.28, 9.21, 7.03], [0.66, 6.43, 0.79], [0.27, 2.45, 6.0], [9.87, 3.04, 1.38], [5.4, 6.47, 2.37], [1.05, 0.99, 2.19], [0.07, 5.35, 6.98], [4.3, 1.01, 0.07], [7.8, 9.42, 1.73], [6.32, 2.73, 6.67], [5.17, 9.57, 2.0], [2.71, 9.65, 1.37], [4.86, 4.03, 2.2], [8.6, 9.42, 4.51], [0.14, 8.81, 0.94], [8.26, 0.8, 7.82], [9.19, 4.89, 9.48], [7.95, 6.91, 8.15], [2.87, 5.6, 6.99], [3.98, 7.59, 0.85], [1.81, 1.9, 0.08], [9.25, 5.24, 2.3], [3.61, 5.25, 4.15], [3.81, 3.51, 6.06], [5.08, 5.44, 0.09], [3.42, 3.58, 0.12], [2.83, 10.12, 3.8], [6.88, 4.39, 8.56], [2.01, 8.15, 9.73], [2.47, 2.16, 4.38], [2.03, 3.63, 2.44], [4.53, 4.25, 8.17], [4.08, 7.19, 5.91], [3.58, 1.8, 2.11], [4.92, 9.07, 4.56], [5.51, 5.14, 5.9], [3.0, 5.64, 1.64], [8.91, 3.15, 7.68], [5.67, 2.93, 10.08], [1.08, 8.55, 3.38], [7.17, 4.8, 1.17]]}}, "density": {"method": "The volume that VASP's r²SCAN gave after the learned potential's quench.", "known_error": "Against 31 measured amorphous metals it was 3% high on average, and its root-mean-square error in a change was 9%.", "g_per_cm3": 7.71}}